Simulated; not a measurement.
{"film": "ZrAl3", "face": "D0₂₃-ZrAl₃(110)", "precursor": "ZrCpCl3", "co_reactants": ["Al(CH3)3"], "abbreviations": {"CpH": "cyclopentadiene, C5H6", "Cp": "cyclopentadienyl, C5H5"}, "about": "A calculated cycle of thermal atomic layer deposition (ALD), in growth on one face of the film itself, so it says nothing of nucleation on another material. Its values are calculated, and use a measurement only where they say so. The precursor and the process may never have been tried, and volatility wasn't calculated. * marks an adsorbed species, (g) a gas and (s) a solid. Formulas show which atoms are joined, and no multiple bonds.", "caveat": "In rev-vdW-DF2's tests of this slab with Cl, CO and an adatom, a finer k-mesh than the energies' moved an energy of adsorption by up to 0.03 eV (1.9%), a wider cell (where the site was the same) by 0.01 eV (0.7%), and more held layers by 0.05 eV (3.6%), where the percentages are of those energies' mean size. The film is taken to be this form of the crystal, though it may grow in another, or be amorphous.", "series": ["Thermal ALD on D0₂₃-ZrAl₃(110) with Al(CH3)3, in which the metal's precursor changes", "Thermal ALD on D0₂₃-ZrAl₃(110) from ZrCpCl3, in which the co-reactant changes", "Thermal ALD from ZrCpCl3 and Al(CH3)3, in which the film or its face changes"], "conditions": "ZrCpCl3 at 10 Pa for 2 s, then Al(CH3)3 at 100 Pa for 10 s, each followed by 5 s in vacuum. Single Al(CH3)3 units are in equilibrium with larger molecules, which are taken to land as such units with no barrier.", "method": {"slab": "The slab was cut from the crystal at rev-vdW-DF2's lattice (a = 4.007, c = 17.296 Å), and is 8.6 Å thick, with its lowest 57% of atoms held and Al outermost. In rev-vdW-DF2 it had the lowest surface energy of 26 endings of 5 low-index faces that aren't polar, each in its smallest cell, at chemical potentials midway between those of the film's equilibria with its two neighbouring solids.", "dft": "Plane-wave PAW DFT in our DFT code. Each adsorbed fragment and each step was calculated alone on a slab about 11 to 14 Å wide. Learned potentials proposed poses and paths, and rev-vdW-DF2 gave the structures and the adsorbates' harmonic vibrations. r²SCAN+rVV10, optB88-vdW and RPBE are single points on those. optB88-vdW is close kin to rev-vdW-DF2, so their agreement shows little. RPBE has no dispersion, and can leave a molecule unbound on those structures, which acts as a false barrier to its landing, so its kinetics means little for bulky precursors.", "network": "The steps were listed by rule: the loss of each ligand, the scissions of small fragments, chosen transfers of H and of ligands, and the ways to volatile products. A step outside that list may be faster. A metal complex or silane that any of our cycles doses is taken only in the pose in which it lands, even where a step makes it on the face. Some have a form that is lower by 0.2 to about 2 eV, so such a step can be far too slow. A larger ligand breaks down only by the one or two routes that a rough search with the learned potential PET-MAD found easiest, and takes H in one order. That choice matters: for one Ru precursor, adding other cycles' carbon fragments cut the growth 7 to 600 times, and the precursor's own deposition thousands of times. The co-reactant by itself runs on all this cycle's steps, which depend on the precursor's ligands, so its own deposit, and whether growth counts as self-limited, can differ greatly between cycles on one face.", "rates": "Harmonic transition-state theory, on the adsorbates' own modes less a saddle's lowest, with those under 50 cm⁻¹ raised to that, and ideal gases with their full entropy. There's no tunnelling, and equivalent paths count once. Diffusion and a molecule's landing in its adsorbed state are assumed to have no barrier. An atom joins or leaves a solid, with no barrier, as a bare adatom. On a flat face a lone one usually lies well above the solid, so the last ligand may leave more easily at a real step or island. A metal atom can also do so with one of the face's O, as at a kink, and in a further run with one halogen. Either can give etching, which may or may not be real. Where DFT's layers of a compound film's own elements, or of Al or Zn, gather into islands, atoms also pass straight between those and the solids, which can speed etching as well as growth, though a step's values are a lone adatom's. Other atoms first have to leave theirs.", "simulation": "Our own mean-field rate equations, with 15 sites a nm² and nothing fitted to measurements, ran from the clean face for up to 100 cycles. Residues can go on building up for thousands, so even a growth that isn't marked as still changing may later fall, or stop. By-products never return, one with a metal, Si or B but no C or H leaves no faster than its vapour pressure in that functional allows (where it isn't also a reactant, and the calculated solids and 100 Pa of O2 can make it up; RPBE's is often many powers of ten above the others', and can give false etching), and the face keeps its structure. In a cycle, residues stay on top and block the face, and a solid that their chemical potentials favour is only noted. The precursor was also run by itself, on the steps that all its cycles on this face share, and once more with its metal's carbides, nitrides, oxides and phosphides free to grow and one atomic layer of the film within reach. Any carbon of its own can also become graphite, with no barrier, in a third such run, and in no other. In those three its own O, and its N except on a nitride, are crowded as its other fragments are. No other solid has a surface of its own, so the model can miss the growth of an oxide that ends a real window. The cycles ended sooner only where they repeated exactly, or were very slow to integrate. Any others are marked as still changing if their deposit varied by over 5% plus 0.005 atoms a nm² in the last 30, unless they swing. A swing's mean can depend on the time steps. The metal and each calculated compound of the film's two elements can grow, with no barrier to nucleation or to mixing, though a bare metal atom reaches a compound only through its pure solid, and one atomic layer of the earlier film can react in each cycle, or in the whole of a reactant's run by itself. Many windows rest on that depth. Bare foreign adatoms that are under 1e-20 a site name no solid, unless the face also holds islands of them, or bare carbon chains.", "crowding": "A fragment's binding weakens as in DFT's layers of it, or of one with the same two or more atoms other than H, and steeply beyond the densest, which a small cell can make too sharp for a large ligand. Any other, and NH3, is raised by the layer's spreading pressure times its van der Waals footprint, and if it's volatile by at most its binding. Any attraction in DFT's layers is left out, unless single atoms gather into islands. A gas with a calculated vapour pressure counts as volatile above 1e-4 Pa, a sharp switch that can itself start or stop the growth. Only this cycle's own layers lend their curves, so another cycle on this face may crowd the same fragment differently. A molecule that may lie on top of the layer takes almost no room, so one that evaporates slowly can pile up past a layer. A metal complex's saddle is raised as its reactants are, and any other by the mean of its two sides. There are no hydrogen bonds between unlike species, so NH3 and H2O are hindered too much. In 5678 of our rev-vdW-DF2 calculations of a fragment or a saddle in a layer of another, made after this rule was chosen, the mean rise was 0.52 eV, and 0.80 eV by this rule, whose mean error was 0.50 eV (77% of the rises' mean size). 40% of those layers were of O, CO, Cl or F, and 75% on pure metals. A full layer can jam, since a step's products need their whole size in it, which can give a false lack of growth. Growth can be very sensitive to those sizes: making one residue 7% smaller cut one cycle's a hundredfold, and giving fragments that differ only in H their own sizes, in place of one, moved some onsets by over 200 K, in several functionals alike. The model also assumes that H crowds only H, that bare metal atoms crowd only each other, that a co-reactant's own O, N, halogen, Si, B, Al or Zn species crowd only each other (but for O beside a halide or oxide precursor), and that all the rest crowd each other. In DFT's layers those groups do crowd each other. The assumption stands in for a real layer's defects and for reactions on top of it, so the groups' amounts can add up to more than a real face holds. One further run has a single group. Where a layer was calculated in two cells, and its lone fragment binds more strongly in the wider one than in the narrower, that gain is left out, as is any smaller repulsion."}, "checks_against_measurements": ["This model missed our pass mark against published processes (70% of each outcome right, and temperatures within 50 K, better than guessing their median and 75% in order). So did an earlier version, whose cases guided its changes. It ran at its own doses, on flat faces, and is fitted to no case, but wasn't built blind to any. Growth counted, self-limited or not, at any temperature that the paper tried, unless one foreign solid stayed favoured. The figures are rev-vdW-DF2's. Its new cases are too few for a pass. Of 6 processes that grew the metal, it grew it in 3, but all of those are just old cases with one more dose. In 6 that grew an oxide or a nitride, it grew no metal, but nothing else either. For 7 precursors, its temperatures of decomposition were a mean 219 K from the published ones (42% of the absolute temperature; +162 K with its sign), or 120 K (23%; +40 K) if their carbon can become graphite, against 85 K for guessing their median. Many of the published ones are only upper bounds, and one is disputed. On the old cases, which are no test of the changes, it grew the metal in 19 of the 24 that did (RPBE in 4, and rev-vdW-DF2 in 2 if every adsorbate crowds every other), and wrongly in 3 of the 11 that didn't. It was off by 78 K (16%; +58 K) in 18 lowest reported temperatures of growth, against 47 K for guessing, and by 267 K (50%; +255 K) in 8 of decomposition, or 126 K (24%; +37 K) with graphite, against 86 K. Temperatures outside 50 to 650 °C count as those ends, and without graphite 9 of the 15 precursors didn't decompose below 650 °C. Most of the processes that grew the metal burn the ligands of Ru, Rh or Ir, and none confirms the model's growth from a chloride, or of a silicide or an aluminide.", "The model also missed our pass mark on published processes for Co, Cu, Ni, Pt, W and four nitrides, with no silicide or aluminide among them. They were listed beforehand, but the model was then changed after runs on closely related cycles, and a few weren't calculated. In rev-vdW-DF2 it grew the metal in 13 of 15 that did (7 if every adsorbate crowds every other, and 4 in RPBE), though two of those were only a Cu precursor's own decomposition. The count stayed at 13 until more of nitrogen's steps were added, which made it 14, but that came after these results had been seen, so the gain is no test. It grew the metal in just 2 of 12 more that had been set aside as poorer tests. It grew a conducting nitride in 2 of 10 that did, and only from 450 °C. Of 28 that gave an oxide, another nitride or nothing, it wrongly grew the conductor in 11 (4 with that crowding), and nothing in 14. With O₂ or O₃ as the only co-reactant, all 12 processes of Co, Cu, Ni and W really gave oxides, but it gave the metal in 7. It was off by a mean 122 K (23% of the absolute temperature; +89 K with its sign) in 11 lowest reported temperatures of growth, most of all on the nitrides, against 79 K for guessing their median. In 11 temperatures of decomposition, many only bounds and none on Cu or Ni, it was off by 264 K (51%; +264 K), or 135 K (26%; +84 K) with graphite, against 66 K. Those figures count as 650 °C the 2 that didn't grow below that, and the 7 that didn't decompose (1 with graphite).", "Against the tabulated enthalpies of 26 whole reactions of 12 precursors (halides, carbonyls and RuO₄), for each molecule of precursor, the mean absolute error was 1.57 eV (47% of the mean size) in rev-vdW-DF2, 1.59 (47%) in r²SCAN+rVV10, 1.94 (57%) in optB88-vdW and 1.76 (52%) in RPBE. Every one was too far uphill in every method, so the methods' spread doesn't show this error. VASP repeated three of them in all but RPBE, and was a further 0.05 to 0.36 eV uphill (2% to 13% of the error). In rev-vdW-DF2, 93 differences between them of over 0.3 eV (5.1 on average) were 15% off, and 95% had the right sign. So rev-vdW-DF2 missed our pass mark (0.5 eV and 15%). For 3 that burn two precursors' ligands, the mean absolute error was 5.53 eV (8.9% of the mean size) in rev-vdW-DF2, 4.46 (7.1%) in r²SCAN+rVV10, 5.67 (9.1%) in optB88-vdW and 4.88 (7.8%) in RPBE. So rev-vdW-DF2 missed our pass mark (the same).", "Against 15 barriers of small molecules on Ru, Rh, Ir and NiAl, derived from measurements (three are those of functionals that match molecular beams, one of them RPBE), the mean absolute error was 0.41 eV (46% of the mean size) in rev-vdW-DF2, 0.50 (55%) in r²SCAN+rVV10, 0.35 (39%) in optB88-vdW and 0.16 (18%) in RPBE. On average rev-vdW-DF2 put the 7 from the gas 0.56 eV (77%) too low, the 5 splittings on the surface 0.29 eV (31%) too low and the 3 recombinations 0.28 eV (22%) too high. In rev-vdW-DF2, 29 differences between them of over 0.2 eV (0.87 on average) were 58% off, and 86% had the right sign. So rev-vdW-DF2 missed our pass mark (0.2 eV and 25%, with differences under 50% off and 85% right in sign). RPBE met it. Trends between faces are barely tested. No measured case had a halogen, a precursor or a large ligand, or was on Mo or a silicide.", "Against 9 binding energies of H, O and small molecules on Ru, Rh and Ir, derived from measurements, the mean absolute error was 0.33 eV (29% of the mean size) in rev-vdW-DF2, 0.49 (43%) in r²SCAN+rVV10, 0.33 (29%) in optB88-vdW and 0.29 (25%) in RPBE. In rev-vdW-DF2, all of them were too strong. RPBE's error is mostly that of NH₃ and two alkanes, which it binds too weakly or not at all. In rev-vdW-DF2, 7 differences between them of over 0.2 eV (0.61 on average) were 25% off, and 100% had the right sign. So rev-vdW-DF2 missed our pass mark (0.2 eV and 25%, with differences under 50% off and 85% right in sign). Trends between faces are barely tested. No measured case had a halogen, a precursor or a large ligand, or was on Mo or a compound."], "this_network": {"fragments": 64, "steps": {"with a saddle": 85, "with no saddle on their lowest proposed path": 3, "with an estimated top": 6, "dropped, since a fragment of theirs falls apart by itself": 1}, "layers": 13}, "how_steps_are_given": "Each functional's list is the reaction energy and the barrier (electronic, in eV), and log10 of the rate constant per second at 200, 300 and 400 °C. All are for the bare face, and count from reactants that lie apart, so crowding changes them. A rate is the constant times each reactant's coverage, and a landing's is for one site at its dose's pressure. The bonds and the prefactor are rev-vdW-DF2's, and the prefactor goes with the electronic barrier at 300 °C. The lists of fastest steps rank only scissions, chosen transfers and desorption, and not additions or most other reverse steps, which may be faster.", "cycle": {"simulation": "rev-vdW-DF2's at 400 °C", "outcome": "the cycles deposit an excess of the co-reactant's metal, with solid C favoured; the co-reactant by itself, from the clean face, goes on depositing its own metal", "route": "A closed route for one unit of film, which doesn't run at any useful rate. It's pieced together from the commonest steps in any of that simulation's cycles, with a preference for taking up a co-reactant and for ordinary by-products. It builds more of a large ligand than it takes up, by running that ligand's breakdown backwards. That is unlikely to be real, as the listed steps can make few other large molecules.", "net": {"reaction": "ZrCpCl3(g) + 47/4 Al(CH3)3(g) → ZrAl3(s) + 23/4 Al(CH3)2Cp(g) + 3 AlCl(g) + 95/4 H2(g)", "electronic energy, and free energy at 200, 300 and 400 °C with each gas at 1 bar, in eV": {"rev-vdW-DF2": [15.69, 3.73, 1.99, 0.19], "r²SCAN+rVV10": [19.14, 7.18, 5.43, 3.64], "optB88-vdW": [16.42, 4.47, 2.72, 0.93], "RPBE": [18.06, 6.1, 4.35, 2.56]}, "agreement": "The functionals agree on the sign at 300 °C, where they differ by up to 3.44 eV, or 95% of its mean size."}, "doses": [{"dose": "ZrCpCl3", "sum": "ZrCpCl3(g) + 3 Al* → Zr(Cp)* + 3 AlCl(g)", "steps": [{"step": "ZrCpCl3(g) → ZrCpCl3*", "rev-vdW-DF2": [-1.64, 0.0, 3.7, 3.7, 3.6], "r²SCAN+rVV10": [-1.73, 0.0, 3.7, 3.7, 3.6], "optB88-vdW": [-1.66, 0.0, 3.7, 3.7, 3.6], "RPBE": [-0.15, 0.0, -0.9, -0.9, -0.9]}, {"step": "ZrCpCl3* → ZrCpCl2* + Cl*", "rev-vdW-DF2": [-0.51, 0.1, 11.6, 11.8, 11.9], "r²SCAN+rVV10": [-0.52, 0.12, 11.4, 11.6, 11.7], "optB88-vdW": [-0.47, 0.11, 11.5, 11.7, 11.9], "RPBE": [-0.65, 0.07, 11.9, 12.1, 12.2], "bonds_at_the_saddle": "Zr–Cl 3.22 Å", "log10_prefactor": 12.7}, {"step": "ZrCpCl2* → ZrCpCl* + Cl*", "rev-vdW-DF2": [-0.2, 0.39, 8.8, 9.5, 10.0], "r²SCAN+rVV10": [-0.21, 0.45, 8.1, 8.9, 9.5], "optB88-vdW": [-0.17, 0.39, 8.7, 9.4, 9.9], "RPBE": [-0.31, 0.36, 9.1, 9.8, 10.2], "bonds_at_the_saddle": "Zr–Cl 3.45 Å", "log10_prefactor": 12.9}, {"step": "ZrCpCl* → Zr(Cp)* + Cl*", "rev-vdW-DF2": [-0.09, 0.53, 7.4, 8.4, 9.1], "r²SCAN+rVV10": [-0.06, 0.61, 6.6, 7.7, 8.5], "optB88-vdW": [-0.09, 0.52, 7.5, 8.5, 9.2], "RPBE": [-0.23, 0.46, 8.2, 9.0, 9.6], "bonds_at_the_saddle": "Zr–Cl 3.46 Å", "log10_prefactor": 13.0}, {"step": "Al* + Cl* → AlCl*", "times": "3", "rev-vdW-DF2": [0.34, 0.62, 6.2, 7.3, 8.1], "r²SCAN+rVV10": [0.29, 0.7, 5.2, 6.5, 7.5], "optB88-vdW": [0.33, 0.59, 6.4, 7.5, 8.3], "RPBE": [0.24, 0.61, 6.2, 7.4, 8.2], "bonds_at_the_saddle": "Al–Cl 2.81 Å", "log10_prefactor": 12.7}, {"step": "AlCl* → AlCl(g)", "times": "3", "rev-vdW-DF2": [1.86, 1.86, -3.5, -0.2, 2.0], "r²SCAN+rVV10": [2.34, 2.34, -8.6, -4.4, -1.5], "optB88-vdW": [1.77, 1.77, -2.5, 0.6, 2.8], "RPBE": [1.62, 1.62, -0.9, 1.9, 3.9], "log10_prefactor": 16.1}]}, {"dose": "Al(CH3)3", "sum": "Zr(Cp)* + 47/4 Al(CH3)3(g) → ZrAl3(s) + 23/4 Al(CH3)2Cp(g) + 3 Al* + 95/4 H2(g)", "steps": [{"step": "Zr(Cp)* → Zr(cyclo[CCHCHCHCH])* + H*", "rev-vdW-DF2": [0.56, 1.76, -4.6, -1.7, 0.4], "r²SCAN+rVV10": [0.59, 1.84, -5.6, -2.5, -0.3], "optB88-vdW": [0.58, 1.83, -5.4, -2.3, -0.1], "RPBE": [0.76, 1.98, -7.0, -3.6, -1.2], "bonds_at_the_saddle": "C–H 1.61 Å", "log10_prefactor": 13.8}, {"step": "Zr(cyclo[CCHCHCHCH])* → Zr* + cyclo[CCHCHCHCH]*", "rev-vdW-DF2": [1.69, 2.29, -10.9, -6.7, -3.7], "r²SCAN+rVV10": [1.77, 2.48, -12.9, -8.3, -5.1], "optB88-vdW": [1.63, 2.25, -10.5, -6.3, -3.4], "RPBE": [1.57, 2.3, -10.9, -6.7, -3.8], "bonds_at_the_saddle": "Zr–C 3.70 Å", "log10_prefactor": 13.5}, {"step": "Al(CH3)3(g) → Al(CH3)3*", "times": "47/4", "rev-vdW-DF2": [-1.23, 0.0, 5.0, 4.9, 4.9], "r²SCAN+rVV10": [-1.44, 0.0, 5.0, 4.9, 4.9], "optB88-vdW": [-1.17, 0.0, 5.0, 4.9, 4.9], "RPBE": [-0.35, 0.0, 2.8, 2.4, 2.1]}, {"step": "Al(CH3)3* → Al(CH3)2* + CH3*, with no saddle by assumption", "times": "47/4", "note": "Many starts of Al(CH3)3* fell apart as they relaxed on the learned potential PET-MAD, so the simulation lets it split and rejoin with no saddle, beside any path that has one. DFT didn't test that.", "reaction_energy_eV": {"rev-vdW-DF2": 0.03, "r²SCAN+rVV10": 0.13, "optB88-vdW": 0.02, "RPBE": -0.11}}, {"step": "Al(CH3)2* → Al(CH3)* + CH3*", "times": "47/4", "rev-vdW-DF2": [-0.11, 0.01, 12.6, 12.7, 12.7], "r²SCAN+rVV10": [-0.11, 0.04, 12.3, 12.4, 12.4], "optB88-vdW": [-0.12, 0.0, 12.7, 12.7, 12.7], "RPBE": [-0.23, 0.0, 12.7, 12.7, 12.7], "bonds_at_the_saddle": "Al–C 2.52 Å", "log10_prefactor": 12.7}, {"step": "Al(CH3)* → Al* + CH3*", "times": "47/4", "rev-vdW-DF2": [0.13, 0.81, 3.8, 5.2, 6.2], "r²SCAN+rVV10": [0.23, 0.9, 2.8, 4.4, 5.5], "optB88-vdW": [0.11, 0.82, 3.6, 5.1, 6.1], "RPBE": [0.17, 0.91, 2.7, 4.3, 5.5], "bonds_at_the_saddle": "Al–C 2.36 Å", "log10_prefactor": 12.3}, {"step": "CH3* → CH2* + H*", "times": "95/4", "rev-vdW-DF2": [-0.19, 1.27, -0.1, 2.0, 3.5], "r²SCAN+rVV10": [-0.21, 1.28, -0.2, 1.9, 3.4], "optB88-vdW": [-0.19, 1.35, -0.9, 1.3, 2.9], "RPBE": [-0.04, 1.44, -1.8, 0.6, 2.3], "bonds_at_the_saddle": "C–H 1.62 Å", "log10_prefactor": 13.2}, {"step": "CH2* → CH* + H*", "times": "95/4", "rev-vdW-DF2": [0.4, 1.18, 2.0, 3.9, 5.3], "r²SCAN+rVV10": [0.32, 1.28, 0.9, 3.1, 4.6], "optB88-vdW": [0.4, 1.22, 1.6, 3.6, 5.0], "RPBE": [0.58, 1.36, 0.1, 2.4, 4.0], "bonds_at_the_saddle": "C–H 1.75 Å", "log10_prefactor": 14.3}, {"step": "2 CH* → C2H2*", "times": "19/2", "rev-vdW-DF2": [-0.13, 0.97, 2.0, 3.8, 5.0], "r²SCAN+rVV10": [-0.02, 1.27, -1.2, 1.1, 2.8], "optB88-vdW": [-0.02, 1.03, 1.3, 3.3, 4.6], "RPBE": [-0.18, 0.96, 2.1, 3.9, 5.1], "bonds_at_the_saddle": "C–C 2.19 Å", "log10_prefactor": 12.3}, {"step": "C2H2* → CHC* + H*", "times": "19/2", "rev-vdW-DF2": [0.8, 1.63, -2.1, 0.7, 2.7], "r²SCAN+rVV10": [0.99, 1.89, -4.8, -1.6, 0.7], "optB88-vdW": [0.78, 1.61, -1.8, 0.9, 2.8], "RPBE": [0.84, 1.67, -2.4, 0.4, 2.4], "bonds_at_the_saddle": "C–H 1.92 Å", "log10_prefactor": 15.1}, {"step": "CHC* + CH* → CHCHC*", "times": "19/4", "rev-vdW-DF2": [-0.54, 0.82, 3.9, 5.4, 6.5], "r²SCAN+rVV10": [-0.48, 0.86, 3.4, 5.1, 6.2], "optB88-vdW": [-0.48, 0.84, 3.6, 5.2, 6.3], "RPBE": [-0.64, 0.81, 3.9, 5.5, 6.5], "bonds_at_the_saddle": "C–C 2.09 Å", "log10_prefactor": 12.6}, {"step": "CHCHC* + CHC* → CCHCHCHC*", "times": "19/4", "rev-vdW-DF2": [-0.3, 0.87, 3.7, 5.3, 6.4], "r²SCAN+rVV10": [-0.37, 0.97, 2.6, 4.4, 5.7], "optB88-vdW": [-0.36, 0.88, 3.5, 5.2, 6.3], "RPBE": [-0.44, 0.95, 2.8, 4.6, 5.8], "bonds_at_the_saddle": "C–C 2.12 Å", "log10_prefactor": 12.9}, {"step": "CCHCHCHC* → cyclo[CCCHCHCH]*", "times": "19/4", "rev-vdW-DF2": [-0.64, 0.34, 9.3, 10.0, 10.4], "r²SCAN+rVV10": [-0.59, 0.44, 8.2, 9.1, 9.6], "optB88-vdW": [-0.51, 0.4, 8.7, 9.4, 10.0], "RPBE": [-0.65, 0.3, 9.8, 10.3, 10.7], "bonds_at_the_saddle": "C–C 2.25 Å", "log10_prefactor": 13.0}, {"step": "cyclo[CCCHCHCH]* + H* → cyclo[CCHCHCHCH]*", "times": "19/4", "rev-vdW-DF2": [0.02, 1.0, 2.6, 4.5, 5.8], "r²SCAN+rVV10": [0.03, 0.97, 2.9, 4.7, 6.0], "optB88-vdW": [-0.04, 1.03, 2.3, 4.2, 5.6], "RPBE": [-0.32, 0.94, 3.1, 4.9, 6.2], "bonds_at_the_saddle": "C–H 1.59 Å", "log10_prefactor": 13.2}, {"step": "cyclo[CCHCHCHCH]* + H* → (Cp)*", "times": "23/4", "rev-vdW-DF2": [-0.28, 0.95, 3.2, 4.9, 6.1], "r²SCAN+rVV10": [-0.3, 0.99, 2.8, 4.5, 5.8], "optB88-vdW": [-0.25, 1.07, 1.9, 3.8, 5.2], "RPBE": [-0.3, 1.12, 1.4, 3.4, 4.9], "bonds_at_the_saddle": "C–H 1.67 Å", "log10_prefactor": 13.2}, {"step": "Al* + (Cp)* → Al(Cp)*", "times": "23/4", "rev-vdW-DF2": [0.04, 0.65, 5.8, 7.0, 7.8], "r²SCAN+rVV10": [-0.01, 0.72, 5.1, 6.4, 7.3], "optB88-vdW": [0.07, 0.67, 5.6, 6.8, 7.7], "RPBE": [-0.08, 0.67, 5.6, 6.8, 7.7], "bonds_at_the_saddle": "Al–C 2.47 Å", "log10_prefactor": 12.7}, {"step": "Al(Cp)* + CH3* → Al(CH3)(Cp)*", "times": "23/4", "rev-vdW-DF2": [0.07, 0.12, 10.8, 11.0, 11.1], "r²SCAN+rVV10": [0.09, 0.14, 10.5, 10.7, 10.9], "optB88-vdW": [0.05, 0.12, 10.8, 11.0, 11.1], "RPBE": [0.32, 0.38, 8.0, 8.7, 9.1], "bonds_at_the_saddle": "Al–C 2.44 Å", "log10_prefactor": 12.0}, {"step": "Al(CH3)(Cp)* + CH3* → Al(CH3)2(Cp)*", "times": "23/4", "rev-vdW-DF2": [0.05, 0.05, 10.5, 10.6, 10.7], "r²SCAN+rVV10": [-0.04, 0.0, 11.4, 11.3, 11.3], "optB88-vdW": [0.08, 0.08, 10.2, 10.4, 10.5], "RPBE": [0.28, 0.28, 8.2, 8.7, 9.0], "bonds_at_the_saddle": "Al–C 2.35 Å", "log10_prefactor": 11.1}, {"step": "Al(CH3)2(Cp)* → Al(CH3)2Cp(g)", "times": "23/4", "rev-vdW-DF2": [1.44, 1.44, 4.2, 6.7, 8.5], "r²SCAN+rVV10": [1.59, 1.59, 2.7, 5.5, 7.4], "optB88-vdW": [1.38, 1.38, 4.9, 7.3, 9.0], "RPBE": [0.12, 0.12, 13.0, 13.1, 13.1], "log10_prefactor": 19.4}, {"step": "2 H* → H2*", "times": "95/4", "note": "Its top is the highest of several saddles.", "rev-vdW-DF2": [0.5, 1.0, 2.9, 4.7, 6.0], "r²SCAN+rVV10": [0.6, 1.1, 1.8, 3.8, 5.2], "optB88-vdW": [0.48, 1.07, 2.1, 4.1, 5.5], "RPBE": [0.38, 1.03, 2.6, 4.5, 5.8], "bonds_at_the_saddle": "H–H 1.08 Å", "log10_prefactor": 13.5}, {"step": "H2* → H2(g)", "times": "95/4", "rev-vdW-DF2": [0.06, 0.06, 11.4, 11.4, 11.3], "r²SCAN+rVV10": [0.05, 0.05, 11.5, 11.4, 11.4], "optB88-vdW": [0.07, 0.07, 11.3, 11.3, 11.2], "RPBE": [-0.01, 0.0, 12.1, 11.9, 11.8], "log10_prefactor": 11.9}, {"step": "Zr* → Zr(s)", "reaction_energy_eV": {"rev-vdW-DF2": -0.55, "r²SCAN+rVV10": -0.43, "optB88-vdW": -0.56, "RPBE": -0.34}}, {"step": "1/2 Zr(s) + Al* → 1/2 ZrAl2(s)", "times": "2", "reaction_energy_eV": {"rev-vdW-DF2": -0.83, "r²SCAN+rVV10": -0.98, "optB88-vdW": -0.8, "RPBE": -0.8}}, {"step": "ZrAl2(s) + Al* → ZrAl3(s)", "reaction_energy_eV": {"rev-vdW-DF2": -0.38, "r²SCAN+rVV10": -0.33, "optB88-vdW": -0.37, "RPBE": -0.32}}]}]}, "competing_reactions": {"fastest_steps_of_each_reactant_and_ligand": {"ZrCpCl3*": [{"step": "ZrCpCl3* → ZrCpCl2* + Cl*", "values": "as above"}, {"step": "ZrCpCl3* + Al(CH3)2* → ZrCpCl2* + Al(CH3)2Cl*", "rev-vdW-DF2": [-0.53, 0.16, 10.2, 10.5, 10.7], "r²SCAN+rVV10": [-0.56, 0.19, 9.9, 10.3, 10.5], "optB88-vdW": [-0.52, 0.12, 10.6, 10.8, 11.0], "RPBE": [-0.59, 0.23, 9.4, 9.9, 10.2], "bonds_at_the_saddle": "Zr–Cl 3.45 Å, Cl–Al 3.01 Å", "log10_prefactor": 11.9}, {"step": "ZrCpCl3* + Al* → ZrCpCl2* + AlCl*", "rev-vdW-DF2": [-0.16, 0.58, 6.7, 7.7, 8.5], "r²SCAN+rVV10": [-0.23, 0.67, 5.7, 7.0, 7.8], "optB88-vdW": [-0.14, 0.58, 6.7, 7.7, 8.5], "RPBE": [-0.41, 0.59, 6.6, 7.7, 8.5], "bonds_at_the_saddle": "Zr–Cl 3.39 Å, Cl–Al 2.74 Å", "log10_prefactor": 12.9}, {"step": "ZrCpCl3* → ZrCpCl3(g)", "rev-vdW-DF2": [1.64, 1.64, 1.7, 4.6, 6.6], "r²SCAN+rVV10": [1.73, 1.73, 0.8, 3.8, 5.9], "optB88-vdW": [1.66, 1.66, 1.5, 4.4, 6.4], "RPBE": [0.15, 0.15, 13.0, 13.1, 13.1], "log10_prefactor": 19.0}], "Al(CH3)3*": [{"step": "Al(CH3)3* → Al(CH3)2* + CH3*", "note": "In DFT further bonds parted beyond its top.", "rev-vdW-DF2": [0.03, 0.03, 12.6, 12.6, 12.7], "r²SCAN+rVV10": [0.13, 0.13, 12.4, 12.4, 12.5], "optB88-vdW": [0.02, 0.02, 12.6, 12.6, 12.7], "RPBE": [-0.11, 0.01, 12.7, 12.7, 12.7], "bonds_at_the_saddle": "Al–C 2.56 Å", "log10_prefactor": 12.9}, {"step": "Al(CH3)3* → Al(CH3)3(g)", "rev-vdW-DF2": [1.23, 1.23, 5.9, 8.0, 9.4], "r²SCAN+rVV10": [1.44, 1.44, 3.6, 6.1, 7.8], "optB88-vdW": [1.17, 1.17, 6.4, 8.4, 9.8], "RPBE": [0.35, 0.35, 13.0, 13.1, 13.1], "log10_prefactor": 18.8}, {"step": "ZrCpCl3* + Al(CH3)3* → ZrCpCl2* + Al(CH3)3Cl*", "note": "Its top isn't a converged saddle, but is held where a learned potential's was.", "rev-vdW-DF2": [0.19, 5.9, 7.1, 7.9], "r²SCAN+rVV10": [0.31, 0.75, 4.6, 6.0, 7.0], "optB88-vdW": [0.08, 0.58, 6.4, 7.5, 8.3], "RPBE": [-0.24, 0.76, 4.5, 5.9, 6.9], "log10_prefactor": 12.6}], "(Cp)*": [{"step": "(Cp)* → cyclo[CCHCHCHCH]* + H*", "rev-vdW-DF2": [0.28, 1.22, 1.5, 3.5, 4.9], "r²SCAN+rVV10": [0.3, 1.29, 0.8, 2.9, 4.4], "optB88-vdW": [0.25, 1.32, 0.5, 2.7, 4.2], "RPBE": [0.3, 1.41, -0.5, 1.8, 3.4], "bonds_at_the_saddle": "C–H 1.67 Å", "log10_prefactor": 14.2}], "CH3*": [{"step": "CH3* → CH2* + H*", "values": "as above"}, {"step": "CH3* → CH3(g)", "rev-vdW-DF2": [2.19, 2.19, -6.6, -2.8, -0.2], "r²SCAN+rVV10": [2.03, 2.03, -5.0, -1.5, 1.0], "optB88-vdW": [2.19, 2.19, -6.7, -2.8, -0.2], "RPBE": [1.84, 1.84, -3.0, 0.2, 2.4], "log10_prefactor": 16.4}]}, "the_precursor_alone": {"about": "One dose and purge of the precursor on the clean face at 400 °C, in rev-vdW-DF2's simulation.", "gases_given_off_less_taken_up_per_nm2": {"ZrCpCl3(g)": -3.0, "H2(g)": 2.9, "ZrCl4(g)": 2.1, "AlCp(g)": 0.24, "AlCl(g)": 0.22, "C2H2(g)": 0.17, "AlCl3(g)": 0.08}, "left_on_each_nm2": {"CCHCHCC*": 0.76, "cyclo[CCCHCHCH]*": 0.72, "C*": 0.71, "Zr(cyclo[CCHCHCHCH])*": 0.54, "C2*": 0.4, "Zr(Cp)*": 0.3}, "one_of_its_routes": "ZrCpCl3(g) → 1/4 Zr(Cp)* + 3/4 ZrCl4(g) + 3/4 cyclo[CCCHCHCH]* + 3/4 H2(g)", "steps": [{"step": "ZrCpCl3(g) → ZrCpCl3*", "values": "as above"}, {"step": "ZrCpCl3* → ZrCpCl2* + Cl*", "times": "1/4", "values": "as above"}, {"step": "ZrCpCl3* → Zr(cyclo[CCHCHCHCH])Cl3* + H*", "times": "3/4", "note": "In DFT further bonds parted beyond its top.", "rev-vdW-DF2": [-0.26, 0.88, 4.7, 6.0, 7.0], "r²SCAN+rVV10": [-0.29, 0.9, 4.4, 5.8, 6.8], "optB88-vdW": [-0.23, 0.94, 4.1, 5.5, 6.6], "RPBE": [-0.05, 1.04, 3.0, 4.6, 5.8], "bonds_at_the_saddle": "C–H 1.49 Å", "log10_prefactor": 13.8}, {"step": "Zr(cyclo[CCHCHCHCH])Cl3* → ZrCl3* + cyclo[CCHCHCHCH]*", "times": "3/4", "rev-vdW-DF2": [1.02, 1.48, -1.0, 1.7, 3.6], "r²SCAN+rVV10": [1.18, 1.65, -2.8, 0.3, 2.4], "optB88-vdW": [0.98, 1.39, 0.0, 2.6, 4.4], "RPBE": [0.67, 1.13, 2.7, 4.8, 6.3], "bonds_at_the_saddle": "Zr–C 4.09 Å", "log10_prefactor": 14.7}, {"step": "ZrCpCl2* → ZrCpCl* + Cl*", "times": "1/4", "values": "as above"}, {"step": "ZrCpCl* → Zr(Cp)* + Cl*", "times": "1/4", "values": "as above"}, {"step": "cyclo[CCHCHCHCH]* → cyclo[CCCHCHCH]* + H*", "times": "3/4", "rev-vdW-DF2": [-0.02, 0.97, 3.9, 5.4, 6.5], "r²SCAN+rVV10": [-0.03, 0.94, 4.2, 5.6, 6.7], "optB88-vdW": [0.04, 1.06, 2.9, 4.6, 5.8], "RPBE": [0.32, 1.26, 0.8, 2.8, 4.3], "bonds_at_the_saddle": "C–H 1.59 Å", "log10_prefactor": 14.0}, {"step": "ZrCl3* + Cl* → ZrCl4*", "times": "3/4", "rev-vdW-DF2": [-0.47, 0.5, 7.4, 8.4, 9.0], "r²SCAN+rVV10": [-0.55, 0.57, 6.6, 7.7, 8.5], "optB88-vdW": [-0.49, 0.46, 7.9, 8.7, 9.3], "RPBE": [-0.35, 0.46, 7.9, 8.7, 9.3], "bonds_at_the_saddle": "Zr–Cl 5.70 Å", "log10_prefactor": 12.8}, {"step": "ZrCl4* → ZrCl4(g)", "times": "3/4", "rev-vdW-DF2": [2.44, 2.44, -7.7, -3.3, -0.3], "r²SCAN+rVV10": [2.6, 2.6, -9.4, -4.8, -1.6], "optB88-vdW": [2.44, 2.44, -7.7, -3.3, -0.3], "RPBE": [1.11, 1.11, 6.5, 8.4, 9.7], "log10_prefactor": 18.1}, {"step": "2 H* → H2*", "times": "3/4", "values": "as above"}, {"step": "H2* → H2(g)", "times": "3/4", "values": "as above"}]}, "by_thermodynamics": {"about": "Each reactant's most favourable overall reaction by itself or with the film, whatever its rate, among the calculated solids and this network's gases, by rev-vdW-DF2's free energy at 300 °C.", "ZrCpCl3": {"reaction": "19/13 ZrAl3(s) + ZrCpCl3(g) → 11/13 Al4C3(s) + AlCl3(s) + 32/13 ZrC(s) + 5/2 H2(g)", "electronic energy, and free energy at 200, 300 and 400 °C with each gas at 1 bar, in eV": {"rev-vdW-DF2": [-2.57, -3.41, -3.46, -3.52], "r²SCAN+rVV10": [-2.83, -3.67, -3.71, -3.77], "optB88-vdW": [-3.34, -4.19, -4.23, -4.29], "RPBE": [0.41, -0.43, -0.48, -0.54]}, "agreement": "The functionals agree on the sign at 300 °C, where they differ by up to 3.75 eV, or 126% of its mean size."}, "Al(CH3)3": {"reaction": "9/13 ZrAl3(s) + Al(CH3)3(g) → 10/13 Al4C3(s) + 9/13 ZrC(s) + 9/2 H2(g)", "electronic energy, and free energy at 200, 300 and 400 °C with each gas at 1 bar, in eV": {"rev-vdW-DF2": [0.05, -2.14, -2.42, -2.72], "r²SCAN+rVV10": [0.12, -2.06, -2.35, -2.65], "optB88-vdW": [-0.24, -2.43, -2.71, -3.01], "RPBE": [1.48, -0.71, -0.99, -1.29]}, "agreement": "The functionals agree on the sign at 300 °C, where they differ by up to 1.72 eV, or 81% of its mean size."}}, "decomposition_in_the_gas": {"method": "Single points in Gaussian bases in our DFT code, on PBE0-D3(BJ) structures, for the single steps that a search with the learned potential OrbMol-v2 found likeliest. Saddles have transition-state theory's rates, and bonds that break without one a ceiling, from rejoining at every collision. The rates are for 10 Pa of the vapour in 100 Pa of N2, and are forward ones alone, so less is lost where the products rejoin. Surfaces, chains and routes of several steps aren't counted, and can be far faster. Against 5 measured rates of silanes' and aluminium alkyls' eliminations at high pressure, the rates were off by a mean factor of 18.1 in ωB97M-V, 19.8 in PBE0-D3(BJ) and 86.0 in r²SCAN-D4. As free-energy barriers, in ωB97M-V, 8 differences between them of over 0.2 eV (0.68 on average) were 29% off, and 100% had the right sign. So ωB97M-V missed our pass mark (tenfold, with differences under 50% off and 85% right in sign). No transition metal's rate was checked, nor the slowing at low pressure. These rates aren't in the simulation.", "ZrCpCl3": {"fastest_at_400_°C": "ZrCpCl3 → ZrCl3 + Cp", "log10 of a ceiling on the calculated channels' forward rate per second at 200, 300 and 400 °C": {"ωB97M-V": [-26.3, -18.4, -12.9], "PBE0-D3(BJ)": [-25.7, -17.9, -12.4], "r²SCAN-D4": [-24.3, -16.7, -11.4], "ωB97M(2)": [-27.6, -19.5, -13.8], "CCSD(T)": [-27.1, -19.1, -13.4]}}, "Al(CH3)3": {"fastest_at_400_°C": "Al(CH3)3 → Al(CH3)2 + CH3", "log10 of a ceiling on the calculated channels' forward rate per second at 200, 300 and 400 °C": {"ωB97M-V": [-21.6, -14.8, -9.9], "PBE0-D3(BJ)": [-18.9, -12.6, -8.1], "r²SCAN-D4": [-17.6, -11.4, -7.1], "ωB97M(2)": [-21.1, -14.3, -9.6], "CCSD(T)": [-20.3, -13.7, -9.0]}}}}, "simulated_growth": {"about": "Simulated every 25 °C. Growth is the metal's atoms a nm² in the last cycle, and counts from 0.15. It's unlimited, as in chemical vapour deposition, if it's over 30 or if a dose of the precursor by itself still deposits over a quarter as much after 200 to 1,900 s of it, on the shared steps, which lack any traps or routes that this cycle's add. That deposit may then still be changing, by tenfold or more. What one reactant deposits otherwise is named at about that share, and etching is a net loss of the metal. Such rates assume an endless supply of gas. Self-limited growth needn't be saturated, since the cycle may clear the residues that stop a reactant by itself. A window is where growth is self-limited, the metal's share of the deposit is within 9 at.% of the film's, the precursor doesn't go on depositing with its residues, and no foreign solid is named. One is named only if it's favoured at the end of every dose (in unlimited growth, of the precursor's), among the elements and the incomplete set of compounds, nearly all binary, that were calculated. The face also has to hold over one atom a nm² of each of its foreign elements, even if only in whole ligands, so a solid may be favoured within a window too. Of several, the one that gains most for each of its atoms is named, though another may be more stable. All four functionals put every checked deposition from a halide, a carbonyl or RuO4 too far uphill, by about half of its enthalpy's mean size, so a lack of growth, or etching, may be false even where they agree.", "doubt": "The precursor's carbon has no sink in the model's main runs, so any that stays shuts the face, and limits the growth by assumption. A lack of deposition by the precursor alone, or a window's upper end, is therefore no sign that it's stable. In the other limit, if its carbon can also become graphite with no barrier, which may be too easy, the precursor alone first goes on depositing at 450 °C in rev-vdW-DF2. Only bare C atoms and chains become graphite, so any other fragments can jam the face, and delay that by over 100 K.", "rev-vdW-DF2": {"outcomes": {"50 to 150 °C": "no growth of ZrAl3, with solid ZrC favoured", "175 to 300 °C": "no growth of ZrAl3, with solid C favoured", "325 to 350 °C": "no growth of ZrAl3, with solid C favoured; the co-reactant by itself, from the clean face, goes on depositing its own metal", "375 to 450 °C": "the cycles deposit an excess of the co-reactant's metal, with solid C favoured; the co-reactant by itself, from the clean face, goes on depositing its own metal", "475 to 650 °C": "the cycles deposit an excess of the co-reactant's metal, off the film's composition, with solid C favoured; the co-reactant by itself, from the clean face, goes on depositing its own metal"}, "°C": [100, 150, 200, 250, 300, 350, 400], "Zr in a cycle": [0, 0, 0, 0, 0, 0, 0.0064], "Al in a cycle": [0, 0, 0, 0, 0.053, 0.79, 6.0], "Zr from the precursor alone, with no sink for its carbon": [0, 0, 0, 0, 0, 0, 0], "Zr from the precursor alone, if its residues can form solids, and its carbon graphite, with no barrier": [0, 0, 0, 0, 0, 0.0063, 0.038], "atoms from Al(CH3)3 alone, in one dose after a long exposure of the clean face": [0, 0, 0, 0, 0.059, 1.0, 11], "still_changing_in_the_last_cycle": "300 °C", "C left in broken ligands by its first dose": [0.019, 0.49, 2.1, 5.7, 9.6, 11, 12], "at_350_°C_where_the_cycles_give_no_growth": {"left_on_each_nm2": {"Al*": 10, "Zr(Cp)*": 1.4, "cyclo[CCCHCHCH]*": 0.78, "Zr(cyclo[CCHCHCHCH])*": 0.77}, "most_limiting_step": "None was confirmed. Making C2H2* → C2H2(g) ten times faster both ways raises the growth a few cycles later from 0.00045 to 0.0061, the most of 29 tried that pile up no residue, but that gain fades. Over the last 20 of 200 more cycles the mean growth is 0.00034 with that haste, and 0.00031 without. No other step was followed so long."}}, "r²SCAN+rVV10": {"outcomes": {"50 °C": "no growth of ZrAl3", "75 to 175 °C": "no growth of ZrAl3, with solid ZrC favoured", "200 to 250 °C": "no growth of ZrAl3, with solid C favoured", "275 to 300 °C": "no growth of ZrAl3, with solid C favoured; the co-reactant by itself, from the clean face, goes on depositing its own metal", "325 to 475 °C": "the cycles deposit an excess of the co-reactant's metal, with solid C favoured; the co-reactant by itself, from the clean face, goes on depositing its own metal", "500 to 650 °C": "the cycles deposit an excess of the co-reactant's metal, off the film's composition, with solid C favoured; the co-reactant by itself, from the clean face, goes on depositing its own metal"}, "°C": [100, 150, 200, 250, 300, 350, 400], "Zr in a cycle": [0, 0, 0, 0, 0, 0, 0], "Al in a cycle": [0, 0, 0, 0.04, 0.79, 9.0, 72], "Zr from the precursor alone, with no sink for its carbon": [0, 0, 0, 0, 0, 0, 0], "Zr from the precursor alone, if its residues can form solids, and its carbon graphite, with no barrier": [0, 0, 0, 0, 0.014, 0, 0.0064], "atoms from Al(CH3)3 alone, in one dose after a long exposure of the clean face": [0, 0, 0, 0.042, 0.79, 9.2, 74], "still_changing_in_the_last_cycle": "250 °C", "C left in broken ligands by its first dose": [0, 0.11, 0.99, 2.4, 4.3, 8.9, 11], "at_300_°C_where_the_cycles_give_no_growth": {"left_on_each_nm2": {"Al*": 6.2, "cyclo[CCCHCHCH]*": 2.0, "Al(CH3)*": 1.4, "CHCHC*": 1.1}, "most_limiting_step": "cyclo[CCHCHCHCH]* + H* → (Cp)*, in the dose and purge of Al(CH3)3. Its barrier on the bare face is 0.99 eV. Made ten times faster both ways, it raises the growth a few cycles later from 1.7e-08 to 1.3e-05, the most of 38 tried that pile up no residue. Over the last 20 of 200 more cycles the mean growth is 1.5e-06 with that haste, and 1.7e-08 without."}}, "optB88-vdW": {"outcomes": {"50 to 175 °C": "no growth of ZrAl3, with solid ZrC favoured", "200 to 300 °C": "no growth of ZrAl3, with solid C favoured", "325 to 350 °C": "no growth of ZrAl3, with solid C favoured; the co-reactant by itself, from the clean face, goes on depositing its own metal", "375 to 450 °C": "the cycles deposit an excess of the co-reactant's metal, with solid C favoured; the co-reactant by itself, from the clean face, goes on depositing its own metal", "475 to 650 °C": "the cycles deposit an excess of the co-reactant's metal, off the film's composition, with solid C favoured; the co-reactant by itself, from the clean face, goes on depositing its own metal"}, "°C": [100, 150, 200, 250, 300, 350, 400], "Zr in a cycle": [0, 0, 0, 0, 0, 0, 0.0092], "Al in a cycle": [0, 0, 0, 0, 0, 0.35, 3.4], "Zr from the precursor alone, with no sink for its carbon": [0, 0, 0, 0, 0, 0, 0], "Zr from the precursor alone, if its residues can form solids, and its carbon graphite, with no barrier": [0, 0, 0, 0, 0, 0, 0.034], "atoms from Al(CH3)3 alone, in one dose after a long exposure of the clean face": [0, 0, 0, 0, 0.057, 0.96, 9.3], "still_changing_in_the_last_cycle": "325 °C", "C left in broken ligands by its first dose": [0.0056, 0.2, 1.1, 4.4, 8.4, 9.5, 9.3], "at_350_°C_where_the_cycles_give_no_growth": {"left_on_each_nm2": {"Al*": 13, "Zr(Cp)*": 2.1, "Zr(cyclo[CCHCHCHCH])*": 0.76, "C*": 0.45}, "most_limiting_step": "Zr(cyclo[CCHCHCHCH])* → Zr* + cyclo[CCHCHCHCH]*, in the dose and purge of Al(CH3)3. Its barrier on the bare face is 2.25 eV. Made ten times faster both ways, it raises the growth a few cycles later from 0.00036 to 0.003, the most of 1 tried that pile up no residue. Over the last 20 of 200 more cycles the mean growth is 0.003 with that haste, and 0.00038 without. It makes a bare adatom, which real growth may not need."}}, "RPBE": {"outcomes": {"50 °C": "no growth of ZrAl3", "75 to 200 °C": "no growth of ZrAl3, with solid ZrC favoured", "225 to 250 °C": "no growth of ZrAl3, with solid C favoured", "275 to 300 °C": "no growth of ZrAl3, with solid C favoured; the co-reactant by itself, from the clean face, goes on depositing its own metal", "325 to 500 °C": "the cycles deposit an excess of the co-reactant's metal, with solid C favoured; the co-reactant by itself, from the clean face, goes on depositing its own metal", "525 to 550 °C": "the cycles deposit an excess of the co-reactant's metal, off the film's composition, with solid C favoured; the co-reactant by itself, from the clean face, goes on depositing its own metal", "575 to 650 °C": "the cycles deposit an excess of the co-reactant's metal, off the film's composition; the co-reactant by itself, from the clean face, goes on depositing its own metal"}, "°C": [100, 150, 200, 250, 300, 350, 400], "Zr in a cycle": [0, 0, 0, 0, 0, 0, 0], "Al in a cycle": [0, 0, 0, 0, 0.28, 3.4, 29], "Zr from the precursor alone, with no sink for its carbon": [0, 0, 0, 0, 0, 0, 0.0052], "Zr from the precursor alone, if its residues can form solids, and its carbon graphite, with no barrier": [0, 0, 0, 0, 0, 0, 0.0059], "atoms from Al(CH3)3 alone, in one dose after a long exposure of the clean face": [0, 0, 0, 0.062, 0.84, 7.3, 49], "still_changing_in_the_last_cycle": "275 to 300 °C", "C left in broken ligands by its first dose": [0, 0, 0, 0, 0, 0.028, 0.19], "at_300_°C_where_the_cycles_give_no_growth": {"left_on_each_nm2": {"Al*": 12, "Zr(Cp)*": 2.1}, "most_limiting_step": "The face is still slowly filling with C, of which the doses remove less than they bring."}}, "rev-vdW-DF2, if every adsorbate crowds every other": {"50 to 200 °C": "no growth of ZrAl3, with solid ZrC favoured", "225 to 250 °C": "no growth of ZrAl3, with solid C favoured", "275 to 375 °C": "no growth of ZrAl3, with solid C favoured; the co-reactant by itself, from the clean face, goes on depositing its own metal", "400 to 475 °C": "the cycles deposit an excess of the co-reactant's metal, with solid C favoured; the co-reactant by itself, from the clean face, goes on depositing its own metal", "500 °C": "the cycles deposit an excess of the co-reactant's metal, off the film's composition, with solid C favoured; the co-reactant by itself, from the clean face, goes on depositing its own metal; the precursor by itself deposits more if its residues can form ZrC", "525 to 550 °C": "the cycles deposit an excess of the co-reactant's metal, off the film's composition, with solid C favoured; the co-reactant by itself, from the clean face, goes on depositing its own metal", "575 °C": "the cycles deposit an excess of the co-reactant's metal, off the film's composition, with solid C favoured; the co-reactant by itself, from the clean face, goes on depositing its own metal; the precursor by itself deposits more if its residues can form ZrC", "600 to 650 °C": "the cycles deposit an excess of the co-reactant's metal, off the film's composition, with solid C favoured; a dose converts or removes nearly all of the main solid within reach, so the amounts may depend on that assumed depth; the co-reactant by itself, from the clean face, goes on depositing its own metal; the precursor by itself deposits more if its residues can form ZrC"}, "rev-vdW-DF2, if a metal atom can join or leave the film with one halogen, as at a kink": {"50 to 150 °C": "no growth of ZrAl3, with solid ZrC favoured", "175 to 300 °C": "no growth of ZrAl3, with solid C favoured", "325 to 350 °C": "no growth of ZrAl3, with solid C favoured; the co-reactant by itself, from the clean face, goes on depositing its own metal", "375 to 450 °C": "the cycles deposit an excess of the co-reactant's metal, with solid C favoured; the co-reactant by itself, from the clean face, goes on depositing its own metal", "475 to 650 °C": "the cycles deposit an excess of the co-reactant's metal, off the film's composition, with solid C favoured; the co-reactant by itself, from the clean face, goes on depositing its own metal"}}, "one_simulated_cycle": {"about": "Cycle 100 of rev-vdW-DF2's simulation at 400 °C, on each nm². Only the largest amounts are given.", "doses": [{"dose": "ZrCpCl3", "gases_given_off_less_taken_up": {"C2H2(g)": 0.15, "H2(g)": 0.11, "AlCl(g)": 0.019, "ZrCpCl3(g)": -0.0065}, "left_after_its_purge": {"Al*": 10, "Zr(cyclo[CCHCHCHCH])*": 2.2, "Zr(Cp)*": 0.66, "C*": 0.17}, "change_in_solids": {}}, {"dose": "Al(CH3)3", "gases_given_off_less_taken_up": {"CH3(g)": 11, "H2(g)": 7.2, "Al(CH3)3(g)": -6.0, "C2H2(g)": 3.5, "CH4(g)": 0.028, "AlCp(g)": 0.011}, "left_after_its_purge": {"Al*": 10, "Zr(cyclo[CCHCHCHCH])*": 1.9, "Zr(Cp)*": 0.99, "C*": 0.16}, "change_in_solids": {"Al(s)": 6.0}}]}, "simulated_window_up_to_400_°C": {"rev-vdW-DF2": "none", "r²SCAN+rVV10": "none", "optB88-vdW": "none", "RPBE": "none", "agreement": "No functional has one.", "rev-vdW-DF2, if every adsorbate crowds every other": "none", "rev-vdW-DF2, if a metal atom can join or leave the film with one halogen, as at a kink": "none"}}